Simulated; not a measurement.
{"formula": "Nb2Mo3", "space_group": "P4/mmm", "property": "plasma frequency and Fermi velocity", "method": {"name": "r²SCAN", "program": "The DFT code and BoltzTraP2 26.3.1", "known_error": "In our tests on 28 metals, its plasma frequencies missed the measured ones by 13% in the median and were mostly too high, most of all in the magnets Fe and FeSn, at 1.7 and 2.6 times the measured."}, "notes": ["BoltzTraP2 interpolated the bands from 1995 irreducible k-points. The sums over the Fermi surface are at 300 K, without spin–orbit coupling. The plasma frequency is Drude's, unscreened. All electrons are taken to have one mean free path λ, which isn't calculated. Correlations that make electrons heavier are left out."], "structure": {"cell": {"a": 3.205, "c": 16.041}, "sites": [["Nb", "2g", 0, 0, 0.1985], ["Nb", "2g", 0, 0, 0.3993], ["Mo", "1a", 0, 0, 0], ["Mo", "1d", 0.5, 0.5, 0.5], ["Mo", "2h", 0.5, 0.5, 0.0964], ["Mo", "2h", 0.5, 0.5, 0.2981]], "relaxed_in": "r²SCAN", "starting_structure": "a calculated one from the Alexandria database"}, "values": {"plasma_frequency_eV": 7.59, "rms_fermi_velocity_1e5_m_per_s": 8.32, "resistivity_times_mean_free_path_1e-16_ohm_m2": 7.49, "lowest_plasma_frequency_eV": 7.07, "highest_plasma_frequency_eV": 7.84, "resistivity_times_mean_free_path_along_best_axis_1e-16_ohm_m2": 7.04, "resistivity_times_mean_free_path_along_worst_axis_1e-16_ohm_m2": 8.6}, "ground_state": {"method": "r²SCAN", "program": "dft", "energy_above_hull_meV_per_atom": 14, "magnetic_order": "none"}, "notes_on_the_results": {"notes": ["The plasma frequency is 7.84 eV in the ab plane and 7.07 along c, with a root mean square of 7.59. On their own k-mesh, these sums have 0.52 states per eV and atom at the Fermi level.", "The resistivity times λ is 7.04 × 10⁻¹⁶ Ω m² in the ab plane and 8.60 along c, with a harmonic mean of 7.49.", "The remaining notes are on the crystal's structure and ground state.", "The crystal lies 14 meV per atom above another structure of this formula, one built by analogy with a form of Ta₂Mo₃, in space group I4/mmm."]}, "run_times": {"this_property": ["r²SCAN single point with band energies (10 atoms, 288 k-points, bands at 57 k-points): 16 s on 4 vCPUs (AMD EPYC).", "r²SCAN single point with band energies, 9 runs (10 atoms, 288 k-points): from 8 s (bands at 132 k-points) to 24 s (bands at 998 k-points) on 16 vCPUs (AMD EPYC), summing to 2.6 min.", "BoltzTraP2, band interpolation and Boltzmann transport, 5 runs (10 atoms, 11 bands): from 10 s (308 irreducible k-points) to 37 s (1,995 irreducible k-points) on 4 vCPUs (AMD EPYC), summing to 83 s.", "Together these used 48 vCPU-minutes."]}}